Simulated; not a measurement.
{"formula": "CuAuSe3S", "space_group": "P2_1/m", "property": "Bader charges", "method": {"name": "r²SCAN, with Bader's analysis of the density", "program": "our DFT code", "known_error": "In our tests on over 100 crystals, our DFT code's and VASP's mean charges of an element differed by 0.01 e in the median, and by about 0.3 e at most, in perchlorates, where our DFT code's match a calculation with all the electrons."}, "notes": ["Sites are numbered by element in the order of the structure's list, and are given only where an element's atoms differ by 0.05 e or more.", "A Bader charge is not an oxidation state: in a salt it's usually smaller, and in an alloy it also counts how the atoms share the space.", "Our own script averages the atoms' charges, and gives any maximum of the density on a bond between two like atoms of a non-metal or metalloid to those atoms.", "The values leave out spin–orbit coupling.", "The remaining notes are on the crystal's structure and ground state.", "r²SCAN puts Cu's and Ag's filled d levels too high, so such a compound's gap is typically 0.6 to 1.1 eV too narrow, and can close."], "values": {"mean_charges_e": {"Cu": 0.47, "Au": 0.29, "Se": -0.1, "S": -0.47}, "charges_of_unlike_sites_e": {"Se1": -0.04, "Se2": -0.13}, "mean_basin_volumes_Å3": {"Cu": 14.0, "Au": 22.2, "Se": 24.1, "S": 21.8}}, "structure": {"cell": {"a": 4.403, "b": 7.392, "c": 8.01, "beta": 91.3}, "sites": [["Cu", "2e", 0.4848, 0.25, 0.3304], ["Au", "2a", 0, 0, 0], ["Se", "2e", 0.5626, 0.25, 0.6335], ["Se", "4f", 0.1092, 0.0027, 0.3067], ["S", "2e", 0.6851, 0.25, 0.07]], "relaxed_in": "r²SCAN", "starting_structure": "a calculated one, made by putting other elements into a structure from the Materials Project or the Crystallography Open Database and relaxing it with the learned potential PET-OMat"}, "ground_state": {"method": "r²SCAN", "program": "our DFT code", "energy_above_hull_meV_per_atom": 28, "magnetic_order": "none"}, "run_times": {"this_property": ["Our DFT code, r²SCAN single point with Bader charges (12 atoms, 160 k-points): 40 s on 4 vCPUs (AMD EPYC)."]}}